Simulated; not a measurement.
{"formula": "Sr2SbI", "space_group": "R-3m", "property": "electric field gradients and quadrupole couplings", "method": {"name": "r²SCAN+rVV10", "program": "dft", "known_error": "In our tests on 74 crystals, 83 quadrupole couplings of various elements lay typically 10% from the measured ones, and within 25% four times in five, though small ones can be far off."}, "notes": ["The gradients are for atoms at rest. Vzz is the tensor's principal value of largest size. A coupling is the size of eQVzz/h, for the isotope's tabulated quadrupole moment Q (Stone, IAEA, INDC(NDS)-0833, 2021).", "Spin–orbit coupling is left out, which can move the gradients at and beside Sb and I. In our tests it moved some heavy elements' by next to nothing, and Bi's in Bi₂Se₃ by over half.", "The remaining notes are on the crystal's structure and ground state.", "The gap in r²SCAN+rVV10 is typically 20 to 30% too narrow, by our tests.", "With spin–orbit coupling a gap in r²SCAN+rVV10 is usually too narrow, so it needn't be nearer the real one than the gap without."], "structure": {"cell": {"a": 4.83, "c": 23.334}, "sites": [["Sr", "6c", 0, 0, 0.2624], ["Sb", "3a", 0, 0, 0], ["I", "3b", 0, 0, 0.5]], "relaxed_in": "r²SCAN+rVV10", "starting_structure": "a calculated one, made by putting other elements into a structure from the Materials Project or the Crystallography Open Database and relaxing it with the learned potential PET-OMat"}, "values": {"sites": {"Sr": {"Vzz_1e21_V_per_m2": 3.31, "asymmetry": 0.0, "isotope": "87Sr", "quadrupole_coupling_size_MHz": 24.4, "highest_NQR_line_MHz": 4.07}, "Sb": {"Vzz_1e21_V_per_m2": 5.72, "asymmetry": 0.0, "isotope": "121Sb", "quadrupole_coupling_size_MHz": 75.1, "highest_NQR_line_MHz": 22.5}, "I": {"Vzz_1e21_V_per_m2": -5.28, "asymmetry": 0.0, "Vzz_axis": "along c", "isotope": "127I", "quadrupole_coupling_size_MHz": 87.8, "highest_NQR_line_MHz": 26.3}}}, "ground_state": {"method": "r²SCAN+rVV10", "program": "dft", "energy_above_hull_meV_per_atom": 9, "magnetic_order": "none"}, "notes_on_the_results": {"notes": ["By Löwdin's projections, I's p orbital along the axis of Vzz holds 1.77 electrons, and the two across it 1.78 each on average. These counts move charge from anions to cations, so they compare only between sites with like neighbours, and to about 0.03 electron. In our tests an imbalance of under 0.2 electron followed the gradient poorly.", "The remaining notes are on the crystal's structure and ground state.", "The crystal lies 9 meV per atom above another structure of this formula, one from OQMD in space group C2/c."]}, "run_times": {"this_property": ["r²SCAN+rVV10 single point with electric field gradients (4 atoms, 256 k-points): 14 s on 4 vCPUs (Intel Xeon).", "r²SCAN+rVV10 single point (4 atoms, 256 k-points): 12 s on 4 vCPUs (Intel Xeon).", "Together these used 1.7 vCPU-minutes."]}}